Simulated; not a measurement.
{"formula": "LaPd2Si", "space_group": "Cmcm", "property": "relaxed structure and formation energy", "method": {"name": "r²SCAN", "program": "dft", "known_error": "On alloys and other crystals with few anions or none in our tests, it missed measured formation enthalpies by 0.05 eV per atom and volumes by 1.5% on average. Its competing phases and elements may have used any of our builds. Put on one zero, their energies agreed within 0.13 meV per atom in nine of ten, but about one magnetic run in fifty ended in another state."}, "notes": ["A learned potential took the relaxation's first steps, and DFT finished it. No distortion of lower symmetry was looked for, except any that an order of spins or orbitals brings, so the crystal may be unstable against one.", "The hull is built from a list of measured and predicted phases of these elements, in the same method. Most of those were relaxed by a learned potential and then loosely by DFT, which in a few left the potential's cell as it was.", "In our tests the cohesive energies of 22 transition metals missed by 0.4 eV per atom on average, and a compound carries its elements' errors in proportion.", "The states at the Fermi level are averaged over about 0.1 eV.", "The formation energy is relative to double hcp La, fcc Pd (ferromagnetic in r²SCAN, unlike the real metal; the moments lower that metal by about 10 meV per Pd atom) and diamond Si."], "values": {"formation_energy_eV_per_atom": -0.875, "energy_above_hull_meV_per_atom": 80, "cohesive_energy_eV_per_atom": 5.07, "band_gap_eV": 0.0, "states_at_fermi_level_per_eV_per_atom": 0.59, "unenhanced_sommerfeld_coefficient_mJ_per_K2_per_mol_of_atoms": 1.39, "density_g_per_cm3": 8.08, "volume_Å3_per_atom": 19.51, "magnetic_order": "none", "dimensions_of_bonding": 3, "is_polar": false, "nearest_neighbours_Å": {"Pd–Si": 2.49, "La–Si": 3.07}, "neighbours": {"La": "3 Si (1 at 3.07 and 2 at 3.14 Å), 10 Pd (4 at 3.14, 2 at 3.32 and 4 at 3.46 Å) and 2 La at 3.75 Å", "Pd": "3 Si (1 at 2.49 and 2 at 2.54 Å), 3 Pd (1 at 2.75 and 2 at 2.91 Å) and 5 La (2 at 3.14, 1 at 3.32 and 2 at 3.46 Å)", "Si": "6 Pd (2 at 2.49 and 4 at 2.54 Å) and 3 La (1 at 3.07 and 2 at 3.14 Å)"}, "lowest_mixture_of_other_formulas": [{"formula": "La3Pd4Si4", "space_group": "Immm", "share_of_atoms": 0.55, "formation_energy_eV_per_atom": -0.985, "structure_is_from": "the Materials Project"}, {"formula": "La2Pd6Si", "space_group": "R-3m", "share_of_atoms": 0.45, "formation_energy_eV_per_atom": -0.899, "structure_is_by_analogy": true}], "energy_above_that_mixture_meV_per_atom": 72}, "structure": {"cell": {"a": 4.084, "b": 10.923, "c": 6.999}, "sites": [["La", "4c", 0, 0.0618, 0.25], ["Pd", "8f", 0, 0.3387, 0.0534], ["Si", "4c", 0, 0.7806, 0.25]], "relaxed_in": "r²SCAN", "before_relaxation": {"source": "a calculated one from the Alexandria database", "space_group": "Cmcm", "cell": {"a": 4.154, "b": 10.784, "c": 7.003}, "sites": [["La", "4c", 0, 0.0641, 0.25], ["Pd", "8f", 0, 0.3436, 0.0521], ["Si", "4c", 0, 0.7816, 0.25]]}}, "notes_on_the_results": {"notes": ["The crystal lies 80 meV per atom above another structure of this formula, one from OQMD in space group Cmcm too but with its atoms arranged differently. That structure has a formation energy of −0.954 eV per atom and 20.0 Å³ per atom, and is listed with 8 atoms in its primitive cell. On its own mesh of k-points, that structure's gap is zero in r²SCAN.", "No lower state came from starting with parallel or opposed spins."]}, "run_times": {"relaxation_and_ground_state": ["The learned potential PET-MAD, first guess at the structure, which DFT may not use (8 atoms): 13 s on 4 vCPUs (AMD EPYC).", "r²SCAN single point, 8 runs (8 atoms): from 10 s (300 k-points, light settings) to 28 s (240 k-points, spin-polarised, light settings) on 4 vCPUs (Intel Xeon), summing to 2.4 min.", "r²SCAN single point, 4 runs (16 atoms, spin-polarised, light settings): from 19 s to 31 s (both of those: 120 k-points) on 16 vCPUs (Intel Xeon), summing to 1.9 min.", "r²SCAN relaxation, 2 runs (8 atoms): 12 s (240 k-points, 5 steps) and 15 s (576 k-points, 4 steps) on 16 vCPUs (Intel Xeon).", "r²SCAN single point with band energies (8 atoms, 300 k-points, bands at 244 k-points): 12 s on 16 vCPUs (Intel Xeon).", "Together these used 50 vCPU-minutes."]}}